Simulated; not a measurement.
{"formula": "Bi4Ge3O12", "space_group": "I-43d", "property": "relaxed structure and ground state", "method": {"name": "optB86b-vdW", "program": "VASP 6.6.1", "in_general": "The crystal is relaxed with density functional theory in VASP, a plane-wave PAW code, using optB86b-vdW, a nonlocal van der Waals functional, with spin. DFT starts from a learned potential's guess (PET-MAD or PET-OMat) where that lies near the starting structure, and from the starting structure too where the guess goes far. A few collinear magnetic orders are tried wherever a moment survives, and the relaxation keeps the starting symmetry unless such an order lowers it. All this is at 0 K, for perfectly ordered crystals, without zero-point energy, spin–orbit coupling or a Hubbard U. VASP gives the energies, forces and stresses, and our own optimiser moves the atoms and the cell, with the stress corrected for the finite cutoff.", "caveats": ["Spin–orbit coupling, which is left out, may narrow this gap. In our tests on 266 insulators with bismuth, pooled over methods from PBE and r²SCAN to hybrids and G₀W₀, it took 0.45 eV off the gap in the median, and up to 1.7."]}, "structure": {"cell": {"a": 10.532}, "sites": [["Bi", "16c", 0.0842, 0.0842, 0.0842], ["Ge", "12a", 0.375, 0, 0.25], ["O", "48e", 0.0402, 0.1253, 0.6767]], "relaxed_in": "optB86b-vdW", "starting_structure": "a measured one from the Crystallography Open Database", "before_relaxation": {"space_group": "I-43d", "cell": {"a": 10.524}, "sites": [["Bi", "16c", 0.0875, 0.0875, 0.0875], ["Ge", "12a", 0.375, 0, 0.25], ["O", "48e", 0.0377, 0.1233, 0.6805]]}}, "values": {"volume_Å3_per_atom": 15.37, "density_g_per_cm3": 7.08, "formation_energy_eV_per_atom": -1.592, "band_gap_eV": 3.59, "least_direct_gap_eV": 3.63, "magnetic_order": "none"}, "measured": ["Measured at an unlisted temperature: a = 10.524 Å (Kristallografiya 35, 361, 1990; COD 1536787). The relaxed volume is 0.2% larger. In the measured cell, the relaxed fractional coordinates put every atom within 0.06 Å of its measured place."], "notes_on_the_results": {"notes": ["Relaxed Bi₄Ge₃O₁₂: space group I-43d, 38 atoms in the primitive cell, 15.37 Å³ per atom, 7.08 g/cm³", "Neighbours: Bi has 6 O (3 at 2.21 and 3 at 2.57 Å). Ge has 4 O at 1.77 Å [GeO₄ tetrahedron, angles 105 to 119°]. O has 1 Ge at 1.77 Å and 2 Bi at 2.21 and 2.57 Å. The shortest Bi–Ge distance is 3.64 Å and Bi–Bi 3.92 Å.", "Formation energy: −1.592 eV per atom, from rhombohedral Bi (space group R-3m), Ge (space group Fd-3m) and O₂ molecules.", "Magnetism: no moments survive from a start with parallel spins.", "Band gap (optB86b-vdW): 3.59 eV, indirect, from H to a point near k = (0.73, 0.07, 0). At their nearest, the two edges' k-points lie 0.16 Å⁻¹ apart. The least direct gap is 3.63 eV, at a point near k = (0.8, 0, 0). Spin–orbit coupling, which is left out, may narrow this gap. In our tests on 266 insulators with bismuth, pooled over methods from PBE and r²SCAN to hybrids and G₀W₀, it took 0.45 eV off the gap in the median, and up to 1.7. Here k is in the reciprocal axes of the conventional cell."]}, "run_times": {"this_calculation": ["The learned potential PET-MAD, first guess at the structure, which DFT may not use (38 atoms): 11 s on 4 vCPUs (AMD EPYC).", "VASP, optB86b-vdW single point, 2 runs (38 atoms): 2.8 min (2×2×2 k-mesh, spin-polarised, light settings) and 5.3 min (32 k-points) on 32 vCPUs (AMD EPYC).", "The learned potential PET-OMat, finite-difference Hessian to precondition DFT's relaxation (38 atoms): 9 s on 4 vCPUs (AMD EPYC).", "VASP, optB86b-vdW relaxation (38 atoms, 2×2×2 k-mesh, 4 steps): 7.0 min on 32 vCPUs (AMD EPYC).", "VASP, optB86b-vdW single point with band energies (38 atoms, 3×3×3 k-mesh, bands at 34 k-points): 7.0 min on 32 vCPUs (AMD EPYC).", "Together these used 12 vCPU-hours."]}}